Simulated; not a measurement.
{"formula": "Pd8Al2Se", "space_group": "C2/m", "property": "Bader charges", "method": {"name": "r²SCAN, with Bader's analysis of the density", "program": "our DFT code", "known_error": "In our tests on over 100 crystals, our DFT code's and VASP's mean charges of an element differed by 0.01 e in the median, and by about 0.3 e at most, in perchlorates, where our DFT code's match a calculation with all the electrons."}, "notes": ["Sites are numbered by element in the order of the structure's list, and are given only where an element's atoms differ by 0.05 e or more.", "A Bader charge is not an oxidation state: in a salt it's usually smaller, and in an alloy it also counts how the atoms share the space.", "Our own script averages the atoms' charges, and gives any maximum of the density on a bond between two like atoms of a non-metal or metalloid to those atoms.", "Electrons between the atoms, as in an electride, count as an atom's unless the density has a maximum there."], "structure": {"cell": {"a": 14.902, "b": 4.113, "c": 5.731, "beta": 107.63}, "sites": [["Pd", "4i", 0.0975, 0, 0.4529], ["Pd", "4i", 0.1634, 0, 0.9578], ["Pd", "4i", 0.2952, 0, 0.7001], ["Pd", "4i", 0.4724, 0, 0.2379], ["Al", "4i", 0.3153, 0, 0.2958], ["Se", "2a", 0, 0, 0]], "relaxed_in": "r²SCAN", "starting_structure": "a calculated one from the Alexandria database"}, "values": {"mean_charges_e": {"Pd": -0.47, "Al": 1.97, "Se": -0.15}, "charges_of_unlike_sites_e": {"Pd1": -0.34, "Pd2": -0.64, "Pd3": -0.63, "Pd4": -0.27}, "mean_basin_volumes_Å3": {"Pd": 17.5, "Al": 5.7, "Se": 15.9}}, "ground_state": {"method": "r²SCAN", "program": "our DFT code", "energy_above_hull_meV_per_atom": 28, "magnetic_order": "none"}, "notes_on_the_results": {"notes": ["The remaining notes are on the crystal's structure and ground state.", "Another structure of this formula, one built by analogy with a form of Pd₈In₂Se, in space group P4/mmm, lies 16 meV per atom below the crystal."]}, "run_times": {"this_property": ["Our DFT code, r²SCAN single point with Bader charges (11 atoms, 576 k-points): 17 s on 16 vCPUs (Intel Xeon)."]}}